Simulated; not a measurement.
{"formula": "Ac2Fe2Ge2N", "space_group": "C2/m", "property": "electric field gradients and quadrupole couplings", "method": {"name": "r²SCAN", "program": "dft", "known_error": "In our tests on 74 crystals, none a known magnet or with a U, 83 quadrupole couplings lay typically 10% from the measured ones, but small ones can be far off, and in four salts with nearly degenerate d orbitals Fe's Mössbauer splittings were mostly 1.6 to 3 times too large."}, "notes": ["The gradients are for atoms at rest. Vzz is the tensor's principal value of largest size. A coupling is the size of eQVzz/h, for the isotope's tabulated quadrupole moment Q (Stone, IAEA, INDC(NDS)-0833, 2021).", "We haven't compared a gradient at Ac with measurement, so the known error doesn't cover it.", "The gradients are those of the magnetic state, whose order, uneven filling of the orbitals or slight distortion can give a site a gradient or an asymmetry that the structure's symmetry forbids. Where it makes a site's atoms differ, the largest is given. An NQR line leaves out the hyperfine field of that order, which would split it.", "The values leave out spin–orbit coupling.", "The remaining notes are on the crystal's structure and ground state.", "r²SCAN can give a metal moments that are too large, or that the real one lacks, and can choose the wrong order."], "caution": "Some of these results are doubtful; see the notes after them.", "values": {"sites": {"Ac": {"Vzz_1e21_V_per_m2": -9.21, "asymmetry": 0.77}, "Fe": {"Vzz_1e21_V_per_m2": 1.84, "asymmetry": 0.21}, "Ge": {"Vzz_1e21_V_per_m2": 4.96, "asymmetry": 0.22, "isotope": "73Ge", "quadrupole_coupling_size_MHz": 23.5, "highest_NQR_line_MHz": 3.9}, "N": {"Vzz_1e21_V_per_m2": -0.97, "asymmetry": 0.54, "Vzz_axis": "towards a neighbouring Fe", "isotope": "14N", "quadrupole_coupling_size_MHz": 0.482, "highest_NQR_line_MHz": 0.426}}}, "structure": {"cell": {"a": 11.602, "b": 4.122, "c": 7.397, "beta": 125.04}, "sites": [["Ac", "4i", 0.4487, 0, 0.7057], ["Fe", "4i", 0.1828, 0, 0.0723], ["Ge", "4i", 0.1866, 0, 0.7381], ["N", "2a", 0, 0, 0]], "relaxed_in": "r²SCAN", "starting_structure": "a calculated one from the Alexandria database"}, "ground_state": {"method": "r²SCAN", "program": "dft", "energy_above_hull_meV_per_atom": 0, "magnetic_order": "antiferromagnetic"}, "notes_on_the_results": {"notes": ["By Löwdin's projections, N's p orbital along the axis of Vzz holds 1.41 electrons, and the two across it 1.38 each on average. These counts move charge from anions to cations, so they compare only between sites with like neighbours, and to about 0.03 electron. In our tests an imbalance of under 0.2 electron followed the gradient poorly.", "At Ac, Fe and Ge, a coarser mesh of k-points may change the gradient by up to a quarter, or by 0.04 × 10²¹ V/m² where it is small.", "The remaining notes are on the crystal's structure and ground state.", "In its magnetic order, a distortion strains the crystal by up to 0.5% and shifts atoms by up to 0.02 Å, which is averaged out in the structure that is given."]}, "run_times": {"this_property": ["r²SCAN single point with electric field gradients, 2 runs (14 atoms, spin-polarised): 83 s (330 k-points) and 1.8 min (768 k-points) on 16 vCPUs.", "r²SCAN single point (14 atoms, 432 k-points, spin-polarised): 80 s on 16 vCPUs (AMD EPYC).", "Together these used 72 vCPU-minutes."]}}